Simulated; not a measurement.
{"formula": "Ba3In4Bi4", "space_group": "Immm", "property": "plasma frequency and Fermi velocity", "method": {"name": "r²SCAN+rVV10", "program": "The DFT code and BoltzTraP2 26.3.1", "known_error": "In our tests on 28 metals, its plasma frequencies missed the measured ones by 13% in the median and were mostly too high, most of all in the magnets Fe and FeSn, at 1.7 and 2.6 times the measured."}, "notes": ["BoltzTraP2 interpolated the bands from 250 irreducible k-points. The sums over the Fermi surface are at 300 K, without spin–orbit coupling. The plasma frequency is Drude's, unscreened. All electrons are taken to have one mean free path λ, which isn't calculated. Correlations that make electrons heavier are left out."], "values": {"plasma_frequency_eV": 2.83, "rms_fermi_velocity_1e5_m_per_s": 6.56, "resistivity_times_mean_free_path_1e-16_ohm_m2": 43.5, "lowest_plasma_frequency_eV": 2.0, "highest_plasma_frequency_eV": 3.28, "resistivity_times_mean_free_path_along_best_axis_1e-16_ohm_m2": 32.6, "resistivity_times_mean_free_path_along_worst_axis_1e-16_ohm_m2": 77.7}, "structure": {"cell": {"a": 4.775, "b": 9.809, "c": 16.473}, "sites": [["Ba", "2a", 0, 0, 0], ["Ba", "4j", 0.5, 0, 0.386], ["In", "8l", 0, 0.295, 0.3197], ["Bi", "4h", 0, 0.2216, 0.5], ["Bi", "4i", 0, 0, 0.219]], "relaxed_in": "r²SCAN+rVV10", "starting_structure": "a calculated one from the Alexandria database"}, "ground_state": {"method": "r²SCAN+rVV10", "program": "dft", "energy_above_hull_meV_per_atom": 37, "magnetic_order": "none"}, "notes_on_the_results": {"notes": ["The plasma frequency is 3.28 eV along a, 3.05 along b and 2.00 along c, with a root mean square of 2.83. On their own k-mesh, these sums have 0.25 states per eV and atom at the Fermi level.", "The resistivity times λ is 32.6 × 10⁻¹⁶ Ω m² along a, 39.4 along b and 77.7 along c, with a harmonic mean of 43.5."]}, "run_times": {"this_property": ["r²SCAN+rVV10 single point with band energies, 5 runs (11 atoms, 135 k-points): from 11 s (bands at 48 k-points) to 35 s (bands at 320 k-points) on 16 vCPUs (AMD EPYC), summing to 1.8 min.", "BoltzTraP2, band interpolation and Boltzmann transport, 3 runs (11 atoms, 4 bands): from 3 s (48 irreducible k-points) to 4 s (250 irreducible k-points) on 4 vCPUs (AMD EPYC), summing to 11 s.", "Together these used 29 vCPU-minutes."]}}